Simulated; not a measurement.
{"material": "Tm on AlGaSb₂(110)", "family": "semiconductors under one contact", "design": {"semiconductor": "AlGaSb2", "face": "(110)", "contact": "Tm"}, "name": "Tm on AlGaSb₂(110)", "semiconductor": "AlGaSb2", "semiconductor_face": "(110)", "contact": "Tm", "contact_structure": "hcp", "contact_space_group": "P6_3/mmc", "spin": "none, so any magnetic order is left out", "terminating_element": null, "segregated_element": null, "method": "Periodic cells of alternating semiconductor and contact, each with two interfaces and its own orientation of the contact, which takes the strain. The learned potential PET-MAD chose each cell's endings and arrangement. Our DFT code then relaxed all but the semiconductor's middle in r²SCAN (PAW, 480 eV). A barrier joins r²SCAN's Fermi level to the bulk's HSE06 band edges through the electrostatic potential in that middle, with spin–orbit coupling in the valence edge. It and the interface energy are means of the cell's two interfaces. The interface energy is against the bulk semiconductor and the strained contact, whose strain energy is the learned potential's, at the chemical potentials given, which are in the middle of any range that is left free, and against the pure element for any added atoms. That with no reservoir has each cell at the potentials that favour it least, of those that the two crystals allow with the difference between the two mixed elements held as given. A relaxation has settled once its forces are under 0.12 eV/Å and the next step promises under 0.03 eV, or once they are under 0.35 eV/Å and two steps have gained under 0.03 eV.", "check_against_measurements": {"summary": "The calculated electron barriers were compared with 84 published values, for cleanly laid metals and a few silicides on 16 semiconductors, and their difference between two semiconductors under one contact was 0.42 eV off (root mean square), or 0.38 eV without two partly finished cases. Diamond, SiC, GaN and ZnO were then set aside, as their barriers had been 0.6 to 1.2 eV off in separate checks of changing the contact, and on the other eleven it was 0.30 eV off, against 0.58 eV for predicting none, with barriers that were 0.16 eV too low on average, and nearly 0.4 eV on ZnS, ZnTe and CdTe. The difference between two contacts on one III–V crystal was worse than predicting none, and so was that between two nitrides or other such compounds on Si or Ge. On Ge, counting a later comparison, six of the seven contacts that were calculated under 0.35 eV measure 0.49 to 0.60. The ordered alloys, InAs, GaSb, AlSb, AlP, BP, BAs, BeTe, CdSe, the polar faces of CdS, compound contacts on any of these but Si and Ge, hole barriers, interface energies and the effect of changing the face are unchecked.", "properties": {"electron barrier": {"bar": "missed, with an error in a change of 0.42 eV, against a bar of 0.40 and 1.50 for predicting no change, once two partly finished cases are counted", "least_change_taken_as_resolved": "0.45 eV"}}, "failed": {"a barrier's change between two contacts on one III–V crystal": "an error in a change of 0.22 eV, against a bar of 0.40 and 0.17 for predicting no change", "a barrier's change between two nitrides or other such compounds on Si or Ge": "an error in a change of 0.36 eV, against a bar of 0.40 and 0.26 for predicting no change"}}, "known_limit": "Where our DFT code holds a lanthanide's 4f shell in the core, it uses pslibrary's PAW files with an added f projector. That projector was set by agreement with VASP, so a repeat in VASP isn't wholly independent.", "notes": ["the 4f electrons of Tm are held in the core, as for a trivalent atom", "every interface is clean and at 0 K; the search lets the outer 3 to 4 Å of each crystal mix, which for a reactive metal can take up most or all of the contact, as that may be only 11 Å thick", "the search is short and can miss the lowest arrangement, and the barriers have no image lowering or band bending", "the k-mesh is shifted to leave out the zone's centre, so states at a band's very edge aren't sampled; a negative barrier means that the Fermi level lies in the band, and its size is rough", "VASP supplied the band edges' small steps from the k-mesh to the true extrema, and the spin–orbit shift", "the learned potential was given Y in place of Tm", "the two mixed elements' chemical potentials differ as the energies of formation of AlSb and GaSb do, or as nearly as the contact allows", "AlGaSb₂ is an ordered crystal, which stands for the alloy with equal parts", "a parent compound's calculated gap is 0.2 to 0.4 eV too narrow, so this crystal's is probably narrower than the real alloy's"], "caution": "Some of these results are doubtful; see the notes after them.", "electron_barrier_eV": 0.19, "hole_barrier_eV": 0.66, "hse06_band_gap_eV": 0.85, "interface_energy_J_per_m2": -1.98, "interface_energy_with_no_reservoir_J_per_m2": -1.95, "values_are": "means over the cells", "cells_without_a_result": 0, "barrier_standard_error_eV": 0.09, "barrier_standard_error_is": "from the difference between a cell's two interfaces", "chemical_potentials_against_the_elements_eV": {"Al": -0.3, "Ga": -0.23, "Sb": -0.23, "Tm": 0.0}, "cells": [{"contact_face": "(10-11)", "contact_strains_percent": [-2.1, -2.5], "area_angstrom2": 107.2, "formula": "Al24Ga29Sb54Tm50", "electron_barrier_eV": 0.08, "hole_barrier_eV": 0.76, "interface_energy_J_per_m2": -2.22, "rough_electron_barriers_at_the_semiconductors_upper_and_lower_faces_from_the_field_in_its_middle_eV": [-0.1, 0.27], "depth_of_the_deepest_atom_whose_bonding_differs_from_the_bulks_angstrom": 4.4, "k_mesh": [4, 4, 1], "largest_force_eV_per_angstrom": 0.117, "relaxation_settled": true, "thickest_mixed_layer_angstrom": 11.0, "contact_atoms": 50, "contact_atoms_over_3.6_angstrom_from_the_semiconductors": 0, "structure_from_the_learned_potential": {"lattice_angstrom": [[8.716, 6.152, 0.0], [-8.716, 6.152, 0.0], [-2.159, 2.333, 42.667]], "species": ["Tm", "Tm", "Tm", "Tm", "Tm", "Ga", "Ga", "Tm", "Sb", "Sb", "Tm", "Tm", "Tm", "Tm", "Tm", "Tm", "Ga", "Ga", "Ga", "Tm", "Sb", "Tm", "Sb", "Tm", "Tm", "Sb", "Tm", "Tm", "Tm", "Sb", "Al", "Al", "Al", "Al", "Sb", "Sb", "Sb", "Sb", "Sb", "Ga", "Ga", "Sb", "Ga", "Sb", "Ga", "Sb", "Al", "Sb", "Al", "Sb", "Al", "Sb", "Al", "Ga", "Sb", "Ga", "Sb", "Ga", "Sb", "Ga", "Sb", "Sb", "Al", "Sb", "Al", "Sb", "Al", "Sb", "Al", "Ga", "Sb", "Ga", "Sb", "Ga", "Sb", "Ga", "Sb", "Sb", "Al", "Sb", "Al", "Sb", "Al", "Sb", "Al", "Ga", "Sb", "Ga", "Sb", "Ga", "Sb", "Ga", "Sb", "Sb", "Sb", "Sb", "Al", "Sb", "Al", "Al", "Al", "Ga", "Al", "Ga", "Ga", "Sb", "Sb", "Sb", "Sb", "Tm", "Sb", "Ga", "Sb", "Tm", "Al", "Tm", "Tm", "Sb", "Tm", "Al", "Tm", "Tm", "Sb", "Al", "Tm", "Sb", "Sb", "Sb", "Tm", "Sb", "Ga", "Tm", "Tm", "Tm", "Tm", "Sb", "Tm", "Tm", "Ga", "Tm", "Ga", "Ga", "Tm", "Tm", "Tm", "Tm", "Tm", "Tm", "Tm", "Tm", "Tm", "Tm", "Tm", "Tm", "Tm", "Tm", "Tm"], "cartesian_positions_angstrom": [[3.205, 6.792, -24.233], [7.95, 7.599, -19.554], [-1.891, 6.919, -18.156], [-5.322, 7.047, -18.83], [1.433, 6.401, -16.835], [3.921, 7.749, -16.022], [0.92, 11.957, -17.865], [4.352, 4.255, -16.431], [-0.989, 3.902, -17.326], [-4.186, 7.421, -16.026], [-3.501, 4.372, -15.506], [-1.82, 0.984, -16.012], [0.276, 4.093, -14.626], [1.041, 9.541, -15.665], [-1.618, 7.579, -14.595], [-6.986, 6.834, -15.09], [3.012, 5.695, -14.35], [-1.464, 10.71, -14.519], [0.987, 6.972, -13.844], [4.755, 3.914, -12.872], [-5.814, 4.6, -13.347], [-2.193, 4.728, -12.049], [1.804, 2.652, -12.456], [4.138, 7.978, -12.789], [0.2, 9.292, -12.291], [-2.657, 7.681, -11.636], [7.833, 6.838, -12.327], [1.875, 5.828, -11.29], [-5.61, 6.524, -10.909], [4.942, 5.721, -10.37], [-2.159, 9.636, -9.834], [-2.142, 2.317, -10.065], [2.294, 8.901, -10.031], [0.56, 2.229, -9.96], [-0.34, 4.704, -9.63], [0.244, 11.019, -9.876], [-4.169, 4.184, -9.676], [-6.501, 7.7, -7.81], [-2.252, 7.864, -7.704], [4.38, 6.202, -7.623], [-4.286, 6.079, -7.688], [-2.123, 1.504, -7.537], [0.058, 12.311, -7.522], [2.15, 7.669, -7.636], [-0.095, 6.261, -7.53], [-4.358, 4.62, -5.448], [2.179, 9.228, -5.448], [0.0, 10.772, -5.448], [-2.179, 9.228, -5.448], [0.0, 4.62, -5.448], [-2.179, 3.076, -5.448], [4.358, 4.62, -5.448], [2.179, 3.076, -5.448], [-4.358, 6.152, -3.269], [2.179, 7.684, -3.269], [8.716, 6.152, -3.269], [-2.179, 7.684, -3.269], [0.0, 6.152, -3.269], [6.537, 7.684, -3.269], [4.358, 6.152, -3.269], [-6.537, 7.684, -3.269], [-4.358, 4.62, -1.09], [2.179, 9.228, -1.09], [0.0, 10.772, -1.09], [-2.179, 9.228, -1.09], [0.0, 4.62, -1.09], [-2.179, 3.076, -1.09], [4.358, 4.62, -1.09], [2.179, 3.076, -1.09], [-4.358, 6.152, 1.09], [2.179, 7.684, 1.09], [8.716, 6.152, 1.09], [-2.179, 7.684, 1.09], [0.0, 6.152, 1.09], [6.537, 7.684, 1.09], [4.358, 6.152, 1.09], [-6.537, 7.684, 1.09], [-4.358, 4.62, 3.269], [2.179, 9.228, 3.269], [0.0, 10.772, 3.269], [-2.179, 9.228, 3.269], [0.0, 4.62, 3.269], [-2.179, 3.076, 3.269], [4.358, 4.62, 3.269], [2.179, 3.076, 3.269], [-4.358, 6.152, 5.448], [2.179, 7.684, 5.448], [8.716, 6.152, 5.448], [-2.179, 7.684, 5.448], [0.0, 6.152, 5.448], [6.537, 7.684, 5.448], [4.358, 6.152, 5.448], [-6.537, 7.684, 5.448], [0.017, 4.531, 7.536], [-4.367, 4.564, 7.593], [4.344, 4.592, 7.615], [2.115, 9.143, 7.605], [-0.023, 10.829, 7.7], [-2.18, 3.022, 7.666], [-2.164, 9.232, 7.641], [2.199, 2.995, 7.692], [-0.04, 6.011, 9.659], [-4.098, 6.21, 9.689], [4.376, 6.119, 9.752], [8.569, 6.313, 9.945], [2.126, 7.637, 9.901], [-6.452, 7.779, 10.031], [-2.072, 7.858, 9.921], [-2.297, 1.712, 10.016], [2.192, 10.73, 10.2], [0.255, 4.582, 11.857], [-4.091, 4.825, 11.824], [4.415, 4.783, 12.037], [-4.311, 7.841, 12.384], [-2.081, 3.467, 12.349], [0.308, 1.55, 13.015], [4.053, 7.966, 12.494], [0.007, 10.822, 12.337], [-0.176, 7.671, 12.398], [-6.064, 5.206, 13.23], [2.292, 4.65, 14.156], [6.37, 5.027, 14.288], [1.825, 7.593, 14.617], [-2.511, 1.987, 14.615], [-3.576, 5.071, 14.958], [-6.057, 7.408, 15.036], [-2.177, 7.986, 14.703], [-0.572, 3.869, 15.269], [0.978, 10.41, 15.406], [4.441, 4.573, 16.546], [7.927, 6.85, 16.14], [3.963, 7.465, 16.663], [-0.264, 6.499, 16.674], [-3.701, 8.018, 17.551], [1.618, 3.662, 17.511], [-4.881, 4.22, 17.693], [-1.679, 11.492, 18.583], [-1.9, 2.914, 17.962], [5.609, 5.889, 21.278], [-7.077, 6.481, 17.917], [1.97, 6.416, 18.966], [4.039, 4.783, 19.329], [-0.315, 4.926, 20.208], [-5.103, 6.608, 23.03], [-2.961, 8.97, 21.023], [2.502, 2.288, 20.467], [0.385, 8.054, 21.247], [4.037, 8.296, 20.273], [-0.843, 1.588, 21.452], [5.07, 6.644, 24.365], [2.672, 5.593, 21.888], [1.483, 11.188, 21.062], [-6.271, 2.87, 23.777], [-3.767, 5.664, 20.226], [7.546, 4.518, 23.144], [-0.604, 6.195, 23.639], [-7.764, 6.102, 24.578]]}, "structure_relaxed_in_r2scan": {"lattice_angstrom": [[8.716, 6.152, 0.0], [-8.716, 6.152, 0.0], [-1.519, 3.233, 41.545]], "species": ["Tm", "Tm", "Tm", "Tm", "Tm", "Ga", "Ga", "Tm", "Sb", "Sb", "Tm", "Tm", "Tm", "Tm", "Tm", "Tm", "Ga", "Ga", "Ga", "Tm", "Sb", "Tm", "Sb", "Tm", "Tm", "Sb", "Tm", "Tm", "Tm", "Sb", "Al", "Al", "Al", "Al", "Sb", "Sb", "Sb", "Sb", "Sb", "Ga", "Ga", "Sb", "Ga", "Sb", "Ga", "Sb", "Al", "Sb", "Al", "Sb", "Al", "Sb", "Al", "Ga", "Sb", "Ga", "Sb", "Ga", "Sb", "Ga", "Sb", "Sb", "Al", "Sb", "Al", "Sb", "Al", "Sb", "Al", "Ga", "Sb", "Ga", "Sb", "Ga", "Sb", "Ga", "Sb", "Sb", "Al", "Sb", "Al", "Sb", "Al", "Sb", "Al", "Ga", "Sb", "Ga", "Sb", "Ga", "Sb", "Ga", "Sb", "Sb", "Sb", "Sb", "Al", "Sb", "Al", "Al", "Al", "Ga", "Al", "Ga", "Ga", "Sb", "Sb", "Sb", "Sb", "Tm", "Sb", "Ga", "Sb", "Tm", "Al", "Tm", "Tm", "Sb", "Tm", "Al", "Tm", "Tm", "Sb", "Al", "Tm", "Sb", "Sb", "Sb", "Tm", "Sb", "Ga", "Tm", "Tm", "Tm", "Tm", "Sb", "Tm", "Tm", "Ga", "Tm", "Ga", "Ga", "Tm", "Tm", "Tm", "Tm", "Tm", "Tm", "Tm", "Tm", "Tm", "Tm", "Tm", "Tm", "Tm", "Tm", "Tm"], "cartesian_positions_angstrom": [[2.288, 5.876, -22.702], [7.84, 6.344, -19.405], [-2.121, 6.616, -18.861], [-5.54, 6.35, -18.801], [1.557, 6.378, -16.743], [4.082, 7.773, -15.869], [0.921, 11.732, -17.15], [4.684, 4.607, -15.929], [-0.94, 4.652, -16.827], [-4.006, 7.786, -16.583], [-3.698, 4.44, -15.529], [-1.553, 1.009, -15.882], [0.269, 3.978, -14.253], [1.402, 9.444, -15.175], [-1.606, 7.384, -14.71], [-6.546, 6.94, -14.838], [2.992, 5.727, -14.08], [-1.328, 10.63, -14.343], [0.92, 6.878, -13.707], [4.873, 3.999, -12.674], [-5.584, 4.624, -13.059], [-2.463, 4.734, -12.065], [2.091, 2.632, -12.31], [4.357, 7.934, -12.714], [0.109, 9.142, -12.154], [-2.615, 7.658, -11.695], [8.045, 6.796, -12.304], [2.025, 5.805, -11.222], [-5.425, 6.549, -10.698], [4.963, 5.627, -10.208], [-2.106, 9.588, -9.816], [-2.045, 2.333, -10.152], [2.343, 8.912, -10.037], [0.652, 2.23, -9.985], [-0.34, 4.717, -9.798], [0.317, 11.02, -9.892], [-4.138, 4.143, -9.514], [-6.545, 7.747, -7.755], [-2.238, 7.843, -7.697], [4.374, 6.268, -7.572], [-4.329, 6.117, -7.662], [-2.109, 1.535, -7.577], [0.048, 12.3, -7.544], [2.106, 7.673, -7.644], [-0.112, 6.183, -7.608], [-4.358, 4.62, -5.448], [2.179, 9.228, -5.448], [0.0, 10.772, -5.448], [-2.179, 9.228, -5.448], [0.0, 4.62, -5.448], [-2.179, 3.076, -5.448], [4.358, 4.62, -5.448], [2.179, 3.076, -5.448], [-4.358, 6.152, -3.269], [2.179, 7.684, -3.269], [8.716, 6.152, -3.269], [-2.179, 7.684, -3.269], [0.0, 6.152, -3.269], [6.537, 7.684, -3.269], [4.358, 6.152, -3.269], [-6.537, 7.684, -3.269], [-4.358, 4.62, -1.09], [2.179, 9.228, -1.09], [0.0, 10.772, -1.09], [-2.179, 9.228, -1.09], [0.0, 4.62, -1.09], [-2.179, 3.076, -1.09], [4.358, 4.62, -1.09], [2.179, 3.076, -1.09], [-4.358, 6.152, 1.09], [2.179, 7.684, 1.09], [8.716, 6.152, 1.09], [-2.179, 7.684, 1.09], [0.0, 6.152, 1.09], [6.537, 7.684, 1.09], [4.358, 6.152, 1.09], [-6.537, 7.684, 1.09], [-4.358, 4.62, 3.269], [2.179, 9.228, 3.269], [0.0, 10.772, 3.269], [-2.179, 9.228, 3.269], [0.0, 4.62, 3.269], [-2.179, 3.076, 3.269], [4.358, 4.62, 3.269], [2.179, 3.076, 3.269], [-4.358, 6.152, 5.448], [2.179, 7.684, 5.448], [8.716, 6.152, 5.448], [-2.179, 7.684, 5.448], [0.0, 6.152, 5.448], [6.537, 7.684, 5.448], [4.358, 6.152, 5.448], [-6.537, 7.684, 5.448], [-0.012, 4.528, 7.526], [-4.407, 4.572, 7.584], [4.344, 4.617, 7.636], [2.106, 9.152, 7.625], [-0.042, 10.806, 7.653], [-2.223, 3.031, 7.664], [-2.187, 9.209, 7.669], [2.191, 3.001, 7.712], [-0.025, 6.009, 9.653], [-4.158, 6.172, 9.689], [4.31, 6.099, 9.839], [8.503, 6.224, 9.918], [2.1, 7.695, 9.933], [-6.4, 7.784, 10.019], [-2.11, 7.791, 9.924], [-2.332, 1.693, 9.995], [2.063, 10.793, 10.268], [0.244, 4.543, 11.847], [-4.206, 4.783, 11.804], [4.394, 4.728, 12.086], [-4.379, 7.756, 12.363], [-2.158, 3.433, 12.22], [0.176, 1.444, 12.642], [3.95, 7.936, 12.578], [-0.018, 10.659, 12.502], [-0.19, 7.586, 12.342], [-6.152, 5.071, 13.217], [2.295, 4.544, 14.177], [6.332, 4.881, 14.339], [1.682, 7.43, 14.618], [-2.482, 1.916, 14.486], [-3.542, 4.859, 14.772], [-6.408, 7.38, 14.797], [-2.206, 7.784, 14.493], [-0.449, 3.836, 15.218], [1.105, 10.247, 15.487], [4.382, 4.533, 16.576], [7.958, 6.818, 15.873], [3.945, 7.527, 16.448], [-0.489, 6.528, 16.819], [-4.161, 7.666, 16.736], [1.667, 3.696, 17.726], [-5.109, 4.341, 17.498], [-2.223, 12.196, 18.314], [-1.941, 3.148, 17.673], [5.502, 6.278, 21.27], [-7.43, 6.468, 17.817], [2.134, 6.554, 18.745], [3.454, 4.838, 20.238], [0.203, 5.117, 20.29], [-3.967, 6.351, 22.662], [-2.732, 9.227, 19.393], [3.121, 1.984, 20.223], [-0.739, 7.925, 21.694], [4.176, 8.401, 19.775], [-0.223, 1.718, 20.391], [6.015, 6.802, 24.098], [2.609, 6.686, 22.322], [2.441, 11.384, 20.5], [-5.716, 3.604, 23.054], [-2.977, 5.858, 19.486], [8.005, 4.878, 21.446], [-0.434, 5.657, 23.917], [-7.321, 6.507, 23.429]]}}, {"contact_face": "(10-10)", "contact_strains_percent": [5.9, -3.1], "area_angstrom2": 80.4, "formula": "Al18Ga21Sb42Tm38", "electron_barrier_eV": 0.32, "hole_barrier_eV": 0.53, "interface_energy_J_per_m2": -1.9, "rough_electron_barriers_at_the_semiconductors_upper_and_lower_faces_from_the_field_in_its_middle_eV": [0.48, 0.15], "depth_of_the_deepest_atom_whose_bonding_differs_from_the_bulks_angstrom": 4.5, "k_mesh": [4, 4, 1], "largest_force_eV_per_angstrom": 0.078, "relaxation_settled": true, "thickest_mixed_layer_angstrom": 5.9, "contact_atoms": 38, "contact_atoms_over_3.6_angstrom_from_the_semiconductors": 7, "structure_from_the_learned_potential": {"lattice_angstrom": [[4.358, 6.152, 0.0], [-8.716, 6.152, 0.0], [1.679, -3.504, 43.258]], "species": ["Tm", "Tm", "Sb", "Ga", "Ga", "Sb", "Tm", "Tm", "Sb", "Tm", "Tm", "Tm", "Ga", "Sb", "Sb", "Tm", "Tm", "Al", "Tm", "Sb", "Al", "Sb", "Sb", "Al", "Sb", "Ga", "Sb", "Ga", "Sb", "Ga", "Sb", "Al", "Sb", "Al", "Sb", "Al", "Ga", "Sb", "Ga", "Sb", "Ga", "Sb", "Sb", "Al", "Sb", "Al", "Sb", "Al", "Ga", "Sb", "Ga", "Sb", "Ga", "Sb", "Sb", "Al", "Sb", "Al", "Sb", "Al", "Ga", "Sb", "Ga", "Sb", "Ga", "Sb", "Sb", "Sb", "Al", "Al", "Al", "Sb", "Ga", "Ga", "Sb", "Sb", "Ga", "Sb", "Al", "Al", "Sb", "Al", "Ga", "Tm", "Tm", "Sb", "Sb", "Sb", "Tm", "Tm", "Tm", "Tm", "Sb", "Sb", "Tm", "Sb", "Ga", "Tm", "Ga", "Tm", "Tm", "Tm", "Tm", "Tm", "Tm", "Tm", "Tm", "Tm", "Tm", "Tm", "Tm", "Tm", "Tm", "Tm", "Tm", "Tm", "Tm", "Tm", "Tm"], "cartesian_positions_angstrom": [[-3.087, 10.375, -17.17], [-5.122, 6.592, -18.226], [-0.967, 4.18, -16.371], [-7.035, 7.117, -16.026], [-5.029, 5.714, -15.331], [3.686, 5.425, -14.794], [-4.878, 8.566, -14.568], [0.589, 6.54, -14.694], [-1.671, 8.864, -14.404], [0.196, 2.521, -13.957], [-3.113, 4.135, -13.842], [-6.758, 5.134, -12.685], [-0.708, 5.4, -12.422], [-2.116, 1.755, -12.251], [-6.257, 8.006, -11.937], [2.324, 4.932, -12.021], [-3.141, 6.993, -12.047], [-2.136, 3.998, -10.808], [0.099, 7.672, -10.217], [-4.562, 4.808, -10.086], [-2.422, 9.189, -10.011], [-4.261, 11.055, -9.836], [0.194, 4.585, -9.676], [-6.27, 9.223, -9.558], [-2.187, 1.769, -7.804], [-4.32, 6.092, -7.672], [-2.148, 7.703, -7.687], [-0.101, 0.123, -7.56], [-6.498, 7.614, -7.523], [0.134, 6.224, -7.48], [-4.358, 4.62, -5.448], [-2.179, 9.228, -5.448], [-4.358, 10.772, -5.448], [2.179, 3.076, -5.448], [0.0, 4.62, -5.448], [-2.179, 3.076, -5.448], [-4.358, 6.152, -3.269], [-2.179, 7.684, -3.269], [4.358, 6.152, -3.269], [-6.537, 7.684, -3.269], [0.0, 6.152, -3.269], [2.179, 7.684, -3.269], [-4.358, 4.62, -1.09], [-2.179, 9.228, -1.09], [-4.358, 10.772, -1.09], [2.179, 3.076, -1.09], [0.0, 4.62, -1.09], [-2.179, 3.076, -1.09], [-4.358, 6.152, 1.09], [-2.179, 7.684, 1.09], [4.358, 6.152, 1.09], [-6.537, 7.684, 1.09], [0.0, 6.152, 1.09], [2.179, 7.684, 1.09], [-4.358, 4.62, 3.269], [-2.179, 9.228, 3.269], [-4.358, 10.772, 3.269], [2.179, 3.076, 3.269], [0.0, 4.62, 3.269], [-2.179, 3.076, 3.269], [-4.358, 6.152, 5.448], [-2.179, 7.684, 5.448], [4.358, 6.152, 5.448], [-6.537, 7.684, 5.448], [0.0, 6.152, 5.448], [2.179, 7.684, 5.448], [-4.374, 4.493, 7.526], [-4.342, 10.796, 7.615], [2.171, 3.13, 7.627], [-2.139, 3.064, 7.624], [-2.236, 9.17, 7.651], [-0.004, 4.676, 7.686], [-4.339, 5.967, 9.683], [4.274, 6.233, 9.748], [-6.434, 7.625, 9.81], [-2.274, 7.671, 9.877], [0.081, 6.251, 9.92], [-2.124, 1.773, 9.923], [-4.941, 10.662, 11.476], [1.148, 4.852, 11.885], [-4.493, 4.39, 11.913], [-2.721, 9.09, 12.196], [-5.232, 8.266, 12.237], [-7.037, 6.091, 12.557], [-1.657, 3.332, 12.629], [-0.862, 6.491, 13.031], [2.905, 6.348, 13.382], [1.276, 2.778, 13.786], [-3.581, 6.386, 14.221], [-4.488, 9.991, 14.67], [-0.906, 9.143, 14.619], [0.498, 5.141, 15.414], [-6.367, 5.769, 15.645], [-2.506, 3.62, 15.642], [-0.463, 1.324, 16.032], [-2.811, 7.989, 16.848], [2.647, 5.318, 17.624], [-5.88, 8.174, 17.741], [0.513, 3.786, 18.059], [0.445, 7.557, 17.893], [-3.244, 10.868, 18.223], [-2.861, 8.056, 20.078], [2.384, 4.259, 20.5], [-3.817, 5.15, 17.937], [-0.444, 1.482, 19.766], [-0.946, 5.196, 20.162], [0.672, 9.162, 20.914], [0.826, 6.384, 23.048], [-4.866, 8.56, 22.906], [-0.691, 3.151, 22.83], [-5.8, 6.064, 20.838], [-2.844, 5.894, 22.951], [1.773, 3.082, 24.955], [-1.739, 9.433, 23.254], [4.5, 6.018, 23.428], [-0.829, 3.35, 26.753], [-5.104, 6.323, 25.868], [2.064, 6.007, 26.308], [-3.764, 9.908, 26.031]]}, "structure_relaxed_in_r2scan": {"lattice_angstrom": [[4.358, 6.152, 0.0], [-8.716, 6.152, 0.0], [1.684, -3.614, 42.501]], "species": ["Tm", "Tm", "Sb", "Ga", "Ga", "Sb", "Tm", "Tm", "Sb", "Tm", "Tm", "Tm", "Ga", "Sb", "Sb", "Tm", "Tm", "Al", "Tm", "Sb", "Al", "Sb", "Sb", "Al", "Sb", "Ga", "Sb", "Ga", "Sb", "Ga", "Sb", "Al", "Sb", "Al", "Sb", "Al", "Ga", "Sb", "Ga", "Sb", "Ga", "Sb", "Sb", "Al", "Sb", "Al", "Sb", "Al", "Ga", "Sb", "Ga", "Sb", "Ga", "Sb", "Sb", "Al", "Sb", "Al", "Sb", "Al", "Ga", "Sb", "Ga", "Sb", "Ga", "Sb", "Sb", "Sb", "Al", "Al", "Al", "Sb", "Ga", "Ga", "Sb", "Sb", "Ga", "Sb", "Al", "Al", "Sb", "Al", "Ga", "Tm", "Tm", "Sb", "Sb", "Sb", "Tm", "Tm", "Tm", "Tm", "Sb", "Sb", "Tm", "Sb", "Ga", "Tm", "Ga", "Tm", "Tm", "Tm", "Tm", "Tm", "Tm", "Tm", "Tm", "Tm", "Tm", "Tm", "Tm", "Tm", "Tm", "Tm", "Tm", "Tm", "Tm", "Tm", "Tm"], "cartesian_positions_angstrom": [[-2.979, 10.503, -16.81], [-5.046, 6.758, -17.931], [-0.948, 4.183, -16.196], [-7.042, 7.218, -15.884], [-4.934, 5.794, -15.126], [3.662, 5.442, -14.63], [-4.866, 8.606, -14.551], [0.601, 6.597, -14.612], [-1.698, 8.832, -14.202], [0.22, 2.604, -13.828], [-3.101, 4.033, -13.785], [-6.722, 5.184, -12.639], [-0.696, 5.361, -12.387], [-2.059, 1.714, -12.151], [-6.167, 8.032, -11.918], [2.275, 4.915, -11.977], [-3.132, 6.87, -12.136], [-2.151, 3.984, -10.765], [0.045, 7.632, -10.298], [-4.618, 4.736, -10.123], [-2.518, 9.062, -10.031], [-4.246, 11.048, -9.867], [0.188, 4.606, -9.645], [-6.269, 9.24, -9.546], [-2.208, 1.751, -7.8], [-4.342, 6.046, -7.71], [-2.185, 7.695, -7.667], [-0.103, 0.109, -7.585], [-6.5, 7.608, -7.527], [0.093, 6.264, -7.466], [-4.358, 4.62, -5.448], [-2.179, 9.228, -5.448], [-4.358, 10.772, -5.448], [2.179, 3.076, -5.448], [0.0, 4.62, -5.448], [-2.179, 3.076, -5.448], [-4.358, 6.152, -3.269], [-2.179, 7.684, -3.269], [4.358, 6.152, -3.269], [-6.537, 7.684, -3.269], [0.0, 6.152, -3.269], [2.179, 7.684, -3.269], [-4.358, 4.62, -1.09], [-2.179, 9.228, -1.09], [-4.358, 10.772, -1.09], [2.179, 3.076, -1.09], [0.0, 4.62, -1.09], [-2.179, 3.076, -1.09], [-4.358, 6.152, 1.09], [-2.179, 7.684, 1.09], [4.358, 6.152, 1.09], [-6.537, 7.684, 1.09], [0.0, 6.152, 1.09], [2.179, 7.684, 1.09], [-4.358, 4.62, 3.269], [-2.179, 9.228, 3.269], [-4.358, 10.772, 3.269], [2.179, 3.076, 3.269], [0.0, 4.62, 3.269], [-2.179, 3.076, 3.269], [-4.358, 6.152, 5.448], [-2.179, 7.684, 5.448], [4.358, 6.152, 5.448], [-6.537, 7.684, 5.448], [0.0, 6.152, 5.448], [2.179, 7.684, 5.448], [-4.356, 4.506, 7.542], [-4.323, 10.806, 7.63], [2.196, 3.124, 7.648], [-2.114, 3.081, 7.641], [-2.211, 9.149, 7.7], [0.029, 4.705, 7.682], [-4.333, 5.977, 9.71], [4.266, 6.232, 9.783], [-6.438, 7.609, 9.837], [-2.232, 7.642, 9.961], [0.166, 6.227, 9.943], [-2.087, 1.837, 9.981], [-4.978, 10.713, 11.554], [1.027, 4.971, 12.038], [-4.518, 4.441, 11.975], [-2.772, 9.165, 12.21], [-5.303, 8.3, 12.278], [-7.05, 6.089, 12.601], [-1.791, 3.301, 12.765], [-0.924, 6.439, 13.399], [2.893, 6.379, 13.491], [1.176, 2.766, 13.731], [-3.71, 6.431, 14.244], [-4.59, 10.023, 14.693], [-1.051, 9.19, 14.65], [0.592, 4.99, 15.525], [-6.442, 5.773, 15.662], [-2.652, 3.485, 15.717], [-0.4, 1.311, 16.1], [-2.986, 8.062, 16.771], [2.606, 5.327, 17.652], [-5.87, 8.024, 17.88], [0.554, 3.565, 18.012], [0.344, 7.6, 17.859], [-3.29, 10.913, 18.275], [-2.75, 7.941, 19.898], [2.31, 4.266, 20.458], [-3.861, 5.178, 17.963], [-0.673, 1.371, 19.691], [-0.927, 5.11, 19.886], [0.706, 9.318, 20.83], [0.805, 6.471, 22.631], [-4.573, 8.695, 22.548], [-0.668, 3.247, 22.534], [-5.782, 6.152, 20.869], [-2.724, 5.977, 22.69], [1.832, 2.965, 24.343], [-1.689, 9.433, 23.01], [4.384, 6.05, 23.147], [-0.74, 3.206, 26.198], [-5.037, 6.379, 25.346], [2.014, 5.84, 25.779], [-3.808, 9.879, 25.562]]}}, {"contact_face": "(0001)", "contact_strains_percent": [-0.2, -2.1], "area_angstrom2": 107.2, "formula": "Al23Ga28Sb52Tm61", "electron_barrier_eV": 0.17, "hole_barrier_eV": 0.67, "interface_energy_J_per_m2": -1.83, "rough_electron_barriers_at_the_semiconductors_upper_and_lower_faces_from_the_field_in_its_middle_eV": [0.27, 0.08], "depth_of_the_deepest_atom_whose_bonding_differs_from_the_bulks_angstrom": 4.4, "k_mesh": [4, 2, 1], "largest_force_eV_per_angstrom": 0.07, "relaxation_settled": true, "thickest_mixed_layer_angstrom": 6.5, "contact_atoms": 61, "contact_atoms_over_3.6_angstrom_from_the_semiconductors": 20, "structure_from_the_learned_potential": {"lattice_angstrom": [[0.0, 6.152, 0.0], [-17.433, 0.0, 0.0], [2.68, -2.21, 43.995]], "species": ["Tm", "Tm", "Tm", "Tm", "Tm", "Tm", "Tm", "Tm", "Tm", "Tm", "Ga", "Ga", "Ga", "Sb", "Tm", "Ga", "Sb", "Tm", "Sb", "Tm", "Tm", "Tm", "Tm", "Tm", "Al", "Sb", "Tm", "Tm", "Sb", "Tm", "Al", "Al", "Sb", "Sb", "Sb", "Al", "Sb", "Sb", "Ga", "Ga", "Sb", "Ga", "Ga", "Sb", "Sb", "Al", "Sb", "Al", "Sb", "Al", "Sb", "Al", "Ga", "Sb", "Ga", "Sb", "Ga", "Sb", "Ga", "Sb", "Sb", "Al", "Sb", "Al", "Sb", "Al", "Sb", "Al", "Ga", "Sb", "Ga", "Sb", "Ga", "Sb", "Ga", "Sb", "Sb", "Al", "Sb", "Al", "Sb", "Al", "Sb", "Al", "Ga", "Sb", "Ga", "Sb", "Ga", "Sb", "Ga", "Sb", "Al", "Al", "Sb", "Al", "Sb", "Sb", "Sb", "Al", "Ga", "Sb", "Sb", "Ga", "Sb", "Tm", "Al", "Sb", "Ga", "Ga", "Tm", "Ga", "Tm", "Tm", "Tm", "Al", "Ga", "Sb", "Sb", "Al", "Sb", "Sb", "Sb", "Tm", "Tm", "Tm", "Tm", "Tm", "Tm", "Sb", "Sb", "Sb", "Ga", "Ga", "Tm", "Tm", "Tm", "Tm", "Tm", "Tm", "Tm", "Tm", "Tm", "Tm", "Tm", "Tm", "Tm", "Tm", "Tm", "Tm", "Tm", "Tm", "Tm", "Tm", "Tm", "Tm", "Tm", "Tm", "Tm", "Tm", "Tm", "Tm", "Tm", "Tm"], "cartesian_positions_angstrom": [[-16.051, 6.096, -17.083], [-9.054, 6.22, -16.631], [-10.767, 3.065, -16.627], [-3.641, 2.933, -16.183], [-0.303, 2.998, -16.737], [-14.233, 3.127, -16.473], [-12.545, 6.194, -16.649], [-5.673, 6.228, -16.025], [-2.07, 5.945, -16.175], [-7.203, 3.117, -15.888], [-14.566, 5.477, -14.627], [-16.998, 4.815, -14.505], [-4.422, 4.603, -14.072], [-9.388, 4.442, -14.138], [-16.147, 1.786, -14.0], [-13.0, 1.452, -13.94], [-1.663, 1.606, -13.742], [-10.199, 1.39, -13.466], [-7.251, 1.389, -13.24], [-12.333, 4.393, -13.294], [-4.378, 1.539, -12.583], [-1.943, 4.55, -12.602], [-6.656, 4.562, -12.336], [-15.58, 4.805, -11.847], [-10.173, 4.413, -11.333], [-15.41, 1.653, -11.187], [-12.376, 1.488, -10.74], [-0.972, 1.444, -10.615], [-4.09, 5.73, -10.319], [-8.617, 1.442, -10.255], [-3.346, 3.16, -10.061], [-5.839, 2.592, -9.94], [-13.005, 4.542, -9.985], [-8.119, 4.511, -9.628], [-0.38, 4.535, -9.735], [-15.376, 3.397, -9.171], [-10.856, 1.659, -7.864], [-2.325, 1.725, -7.712], [-12.927, 6.096, -7.684], [-4.338, 6.162, -7.635], [-6.55, 1.49, -7.593], [-8.785, 6.129, -7.539], [-0.172, 0.065, -7.575], [-15.239, 1.406, -7.46], [-13.075, 4.62, -5.448], [-15.254, 3.076, -5.448], [-8.716, 4.62, -5.448], [-10.896, 3.076, -5.448], [-4.358, 4.62, -5.448], [-6.537, 3.076, -5.448], [0.0, 4.62, -5.448], [-2.179, 3.076, -5.448], [-13.075, 0.0, -3.269], [-15.254, 1.532, -3.269], [-8.716, 0.0, -3.269], [-10.896, 1.532, -3.269], [-4.358, 0.0, -3.269], [-6.537, 1.532, -3.269], [0.0, 0.0, -3.269], [-2.179, 1.532, -3.269], [-13.075, 4.62, -1.09], [-15.254, 3.076, -1.09], [-8.716, 4.62, -1.09], [-10.896, 3.076, -1.09], [-4.358, 4.62, -1.09], [-6.537, 3.076, -1.09], [0.0, 4.62, -1.09], [-2.179, 3.076, -1.09], [-13.075, 0.0, 1.09], [-15.254, 1.532, 1.09], [-8.716, 0.0, 1.09], [-10.896, 1.532, 1.09], [-4.358, 0.0, 1.09], [-6.537, 1.532, 1.09], [0.0, 0.0, 1.09], [-2.179, 1.532, 1.09], [-13.075, 4.62, 3.269], [-15.254, 3.076, 3.269], [-8.716, 4.62, 3.269], [-10.896, 3.076, 3.269], [-4.358, 4.62, 3.269], [-6.537, 3.076, 3.269], [0.0, 4.62, 3.269], [-2.179, 3.076, 3.269], [-13.075, 0.0, 5.448], [-15.254, 1.532, 5.448], [-8.716, 0.0, 5.448], [-10.896, 1.532, 5.448], [-4.358, 0.0, 5.448], [-6.537, 1.532, 5.448], [0.0, 0.0, 5.448], [-2.179, 1.532, 5.448], [-6.534, 3.098, 7.594], [-10.832, 3.137, 7.579], [-13.052, 4.599, 7.609], [-2.33, 2.991, 7.614], [-8.675, 4.688, 7.647], [-4.426, 4.729, 7.672], [-17.457, 4.586, 7.668], [-15.255, 3.04, 7.665], [-12.682, 6.178, 9.773], [-10.666, 1.742, 9.876], [-6.698, 1.884, 9.994], [-8.757, 6.013, 9.998], [-2.891, 1.756, 9.984], [-2.172, 4.767, 10.082], [-4.916, 5.98, 10.198], [-15.249, 1.619, 10.008], [-16.94, 5.715, 10.149], [-16.736, 3.684, 11.546], [-14.314, 5.359, 11.843], [-7.085, 5.856, 11.956], [-8.673, 3.348, 11.982], [-4.867, 3.474, 12.219], [-0.928, 1.317, 12.215], [-11.605, 1.981, 12.522], [-14.214, 2.412, 12.558], [-11.393, 4.871, 12.634], [-1.817, 4.425, 13.165], [-9.432, 0.52, 13.266], [-3.721, 0.905, 13.917], [-15.945, 0.566, 14.052], [-6.955, 3.455, 14.973], [-6.711, 0.382, 14.788], [-16.173, 3.634, 14.545], [-12.84, 0.412, 15.031], [-10.168, 3.339, 15.214], [-3.84, 3.686, 15.679], [-1.131, 0.344, 15.854], [-13.244, 3.552, 15.993], [-9.793, 0.278, 16.031], [-0.856, 3.399, 16.753], [-4.133, 0.64, 16.599], [-15.497, 1.028, 16.68], [-6.292, 2.02, 18.184], [-8.068, 4.929, 18.163], [-11.606, 4.914, 18.33], [-15.342, 4.702, 18.186], [-13.446, 1.76, 18.607], [-2.927, 2.094, 18.914], [-9.847, 1.891, 18.636], [-16.979, 1.771, 19.051], [-4.71, 5.16, 18.941], [-1.361, 5.127, 19.188], [-13.41, 3.927, 21.326], [-11.556, 0.86, 21.421], [-16.894, 3.962, 21.709], [-15.133, 0.785, 21.59], [-2.969, 3.952, 21.969], [-1.252, 0.904, 22.004], [-6.416, 3.854, 21.488], [-4.642, 0.873, 21.811], [-9.838, 3.963, 21.359], [-8.014, 0.81, 21.332], [-13.307, 1.824, 24.299], [-11.561, 4.993, 24.272], [-16.821, 1.933, 24.66], [-15.146, 4.949, 24.355], [-2.915, 1.945, 24.976], [-1.134, 4.965, 24.879], [-6.358, 1.955, 24.562], [-4.612, 5.09, 24.799], [-9.838, 1.922, 24.399], [-8.105, 5.002, 24.365]]}, "structure_relaxed_in_r2scan": {"lattice_angstrom": [[0.0, 6.152, 0.0], [-17.433, 0.0, 0.0], [2.726, -2.283, 43.185]], "species": ["Tm", "Tm", "Tm", "Tm", "Tm", "Tm", "Tm", "Tm", "Tm", "Tm", "Ga", "Ga", "Ga", "Sb", "Tm", "Ga", "Sb", "Tm", "Sb", "Tm", "Tm", "Tm", "Tm", "Tm", "Al", "Sb", "Tm", "Tm", "Sb", "Tm", "Al", "Al", "Sb", "Sb", "Sb", "Al", "Sb", "Sb", "Ga", "Ga", "Sb", "Ga", "Ga", "Sb", "Sb", "Al", "Sb", "Al", "Sb", "Al", "Sb", "Al", "Ga", "Sb", "Ga", "Sb", "Ga", "Sb", "Ga", "Sb", "Sb", "Al", "Sb", "Al", "Sb", "Al", "Sb", "Al", "Ga", "Sb", "Ga", "Sb", "Ga", "Sb", "Ga", "Sb", "Sb", "Al", "Sb", "Al", "Sb", "Al", "Sb", "Al", "Ga", "Sb", "Ga", "Sb", "Ga", "Sb", "Ga", "Sb", "Al", "Al", "Sb", "Al", "Sb", "Sb", "Sb", "Al", "Ga", "Sb", "Sb", "Ga", "Sb", "Tm", "Al", "Sb", "Ga", "Ga", "Tm", "Ga", "Tm", "Tm", "Tm", "Al", "Ga", "Sb", "Sb", "Al", "Sb", "Sb", "Sb", "Tm", "Tm", "Tm", "Tm", "Tm", "Tm", "Sb", "Sb", "Sb", "Ga", "Ga", "Tm", "Tm", "Tm", "Tm", "Tm", "Tm", "Tm", "Tm", "Tm", "Tm", "Tm", "Tm", "Tm", "Tm", "Tm", "Tm", "Tm", "Tm", "Tm", "Tm", "Tm", "Tm", "Tm", "Tm", "Tm", "Tm", "Tm", "Tm", "Tm", "Tm"], "cartesian_positions_angstrom": [[-16.04, 6.178, -16.81], [-9.013, 6.289, -16.281], [-10.786, 3.152, -16.346], [-3.624, 2.987, -16.056], [-0.286, 3.055, -16.57], [-14.239, 3.26, -16.235], [-12.521, 6.291, -16.466], [-5.574, 6.189, -15.886], [-2.032, 5.97, -16.034], [-7.174, 3.054, -15.735], [-14.499, 5.602, -14.423], [-16.931, 4.777, -14.336], [-4.394, 4.569, -13.912], [-9.302, 4.419, -13.91], [-16.128, 1.819, -13.878], [-13.04, 1.683, -13.838], [-1.631, 1.637, -13.653], [-10.274, 1.455, -13.362], [-7.327, 1.26, -13.198], [-12.269, 4.522, -13.202], [-4.427, 1.485, -12.729], [-1.895, 4.508, -12.546], [-6.597, 4.517, -12.238], [-15.52, 4.786, -11.795], [-10.173, 4.025, -11.246], [-15.533, 1.609, -11.089], [-12.489, 1.552, -10.78], [-1.086, 1.415, -10.56], [-4.04, 5.789, -10.382], [-8.685, 1.332, -10.22], [-3.518, 3.118, -10.267], [-5.955, 2.462, -9.997], [-13.005, 4.587, -9.98], [-8.127, 4.436, -9.607], [-0.37, 4.54, -9.742], [-15.39, 3.398, -9.15], [-10.895, 1.665, -7.882], [-2.318, 1.766, -7.729], [-12.95, 6.117, -7.667], [-4.293, 6.145, -7.68], [-6.524, 1.46, -7.593], [-8.78, 6.126, -7.555], [-0.204, 0.052, -7.586], [-15.264, 1.392, -7.447], [-13.075, 4.62, -5.448], [-15.254, 3.076, -5.448], [-8.716, 4.62, -5.448], [-10.896, 3.076, -5.448], [-4.358, 4.62, -5.448], [-6.537, 3.076, -5.448], [0.0, 4.62, -5.448], [-2.179, 3.076, -5.448], [-13.075, 0.0, -3.269], [-15.254, 1.532, -3.269], [-8.716, 0.0, -3.269], [-10.896, 1.532, -3.269], [-4.358, 0.0, -3.269], [-6.537, 1.532, -3.269], [0.0, 0.0, -3.269], [-2.179, 1.532, -3.269], [-13.075, 4.62, -1.09], [-15.254, 3.076, -1.09], [-8.716, 4.62, -1.09], [-10.896, 3.076, -1.09], [-4.358, 4.62, -1.09], [-6.537, 3.076, -1.09], [0.0, 4.62, -1.09], [-2.179, 3.076, -1.09], [-13.075, 0.0, 1.09], [-15.254, 1.532, 1.09], [-8.716, 0.0, 1.09], [-10.896, 1.532, 1.09], [-4.358, 0.0, 1.09], [-6.537, 1.532, 1.09], [0.0, 0.0, 1.09], [-2.179, 1.532, 1.09], [-13.075, 4.62, 3.269], [-15.254, 3.076, 3.269], [-8.716, 4.62, 3.269], [-10.896, 3.076, 3.269], [-4.358, 4.62, 3.269], [-6.537, 3.076, 3.269], [0.0, 4.62, 3.269], [-2.179, 3.076, 3.269], [-13.075, 0.0, 5.448], [-15.254, 1.532, 5.448], [-8.716, 0.0, 5.448], [-10.896, 1.532, 5.448], [-4.358, 0.0, 5.448], [-6.537, 1.532, 5.448], [0.0, 0.0, 5.448], [-2.179, 1.532, 5.448], [-6.55, 3.079, 7.637], [-10.852, 3.137, 7.615], [-13.072, 4.613, 7.618], [-2.321, 3.026, 7.622], [-8.681, 4.691, 7.656], [-4.436, 4.736, 7.693], [-17.45, 4.592, 7.68], [-15.26, 3.009, 7.735], [-12.766, 6.121, 9.85], [-10.718, 1.679, 9.893], [-6.702, 1.908, 10.08], [-8.793, 5.939, 10.085], [-2.832, 1.771, 9.977], [-2.2, 4.774, 10.147], [-4.893, 6.001, 10.219], [-15.41, 1.718, 10.189], [-16.966, 5.73, 10.139], [-16.901, 3.757, 11.629], [-14.41, 5.296, 11.895], [-7.032, 5.825, 12.012], [-8.653, 3.314, 12.015], [-4.852, 3.5, 12.132], [-0.892, 1.317, 12.176], [-11.491, 1.954, 12.57], [-14.061, 2.424, 12.718], [-11.38, 4.844, 12.59], [-2.037, 4.587, 13.128], [-9.39, 0.487, 13.307], [-3.656, 1.16, 13.884], [-15.961, 0.584, 14.074], [-6.973, 3.502, 15.055], [-6.776, 0.43, 14.846], [-16.106, 3.668, 14.531], [-12.862, 0.423, 14.97], [-10.148, 3.333, 15.154], [-3.857, 3.774, 15.668], [-1.16, 0.383, 15.808], [-13.252, 3.566, 15.866], [-9.904, 0.279, 16.01], [-0.865, 3.391, 16.602], [-4.152, 0.698, 16.485], [-15.42, 1.117, 16.666], [-6.251, 2.058, 18.129], [-8.117, 4.951, 18.09], [-11.613, 4.94, 18.197], [-15.278, 4.762, 18.141], [-13.35, 1.844, 18.47], [-2.91, 2.108, 18.766], [-9.766, 1.943, 18.51], [-16.973, 1.823, 18.906], [-4.706, 5.191, 18.743], [-1.36, 5.17, 18.976], [-13.382, 3.92, 21.145], [-11.542, 0.818, 21.13], [-16.883, 3.962, 21.415], [-15.092, 0.756, 21.307], [-2.949, 3.938, 21.676], [-1.241, 0.902, 21.681], [-6.394, 3.82, 21.215], [-4.634, 0.841, 21.502], [-9.832, 3.951, 21.161], [-7.996, 0.806, 21.098], [-13.267, 1.822, 23.829], [-11.542, 4.998, 23.856], [-16.792, 1.937, 24.146], [-15.111, 4.91, 23.953], [-2.874, 1.936, 24.446], [-1.106, 4.965, 24.352], [-6.306, 1.992, 24.156], [-4.579, 5.106, 24.355], [-9.785, 1.898, 23.933], [-8.022, 5.011, 23.941]]}}], "notes_on_the_results": {"notes": ["in cell 1 none of the contact's atoms is clear of the semiconductor's, so the Fermi level is the reacted layer's, which needn't be a metal", "at electron barriers under 0.15 eV the Fermi level is inside r²SCAN's own conduction band, whose electrons may hold the barrier up", "in all of its cells the two crystals have mixed, so the interface isn't abrupt: the barrier there is that of the mixed layer found, and not of the contact's own crystal and face, and the interface energy includes the heat of that reaction, as far as this thin cell and short search let it go", "the search could add or remove atoms at the chemical potentials given, as if from a reservoir, and the interface energy includes what that gained; had the two crystals been their only source, with pure elements left over or the alloy's proportions shifted, the same cells would give −1.95 J/m², or less if those elements reacted in turn", "in cells 1 and 2 the thin contact has sheared, changed its structure or lost its order, as most atoms in its middle have left its crystal's sites, and the interface energy includes what that gained", "the learned potential has this contact's own cell up to 4% from r²SCAN's, so its choice of cells, and the strain energy that the interface energy rests on, are less sure"]}, "run_times": ["structure search with the learned potential PET-MAD, 3 runs (119 to 164 atoms): 572 to 707 s each on 16 vCPUs (AMD EPYC, Intel Xeon).", "r²SCAN relaxation in our DFT code, 2 runs (119 to 157 atoms): 335 to 1,555 s each on 16 vCPUs (AMD EPYC).", "r²SCAN single point in our DFT code (157 atoms): 829 s on 60 vCPUs (AMD EPYC).", "r²SCAN single point in our DFT code, 2 runs (119 to 164 atoms): 119 to 140 s each on 60 vCPUs (AMD EPYC, Intel Xeon).", "r²SCAN relaxation in our DFT code (164 atoms): 570 s on 60 vCPUs (AMD EPYC)."]}